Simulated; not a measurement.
{"film": "amorphous In–Ga–Zn oxide (In:Ga:Zn = 1:3:6)", "defect": "none", "method": "Plane-wave PAW DFT in VASP 6.6.1, with the potentials In_d, Ga_d_GW, Zn, O and H, at 450 eV, in a periodic amorphous cell of about 72 metal atoms, made self-consistent at the one k-point (¼, ¼, ¼). Each run begins with a rough one in PBEsol, which in a charged cell gives a BRMIX warning, as it starts from neutral atoms. Every run is a single point at a structure that r²SCAN relaxed in our DFT code, in a cell that a learned potential had quenched. The O K edge is the absorption of X-rays by one O's 1s electron, in the dipole approximation, as the mean of three polarisations. The cell is made self-consistent, without spin, with a whole 1s electron or half of one taken from that O and from the cell, in the meta-GGA r²SCAN or LAK. With that density held, the empty levels are found at four special k-points. A line's energy is its level, plus the cost in total energy of the whole hole in the same functional, plus one constant for each method, which puts crystalline ZnO's highest peak at 537.6 eV, the median of seven published spectra, which span 1.1 eV. Lines are Gaussians, 1 eV wide at half height, and there are no vibrations or excitations of a second electron. Everything is for 528 to 548 eV. The edge is where the cross-section first reaches 0.25 Mb, the mean energy is weighted by it, and a peak is a maximum that stands out by 3% of the highest. An initial-state shift is the depth of r²SCAN's 1s level with no hole, less the mean in the perfect cell. The O were drawn at random. In, Ga and Zn count as bonded to O within 2.65, 2.35 and 2.5 Å, and to H within 2.45, 2.2 and 2.25, and H to O within 1.3.", "film's_making": "The film is modelled by 8 cubic, periodic and stoichiometric cells of 154 atoms, with no surface and no hydrogen of their own. A learned potential cooled each from a melt, at 10 K/ps from 1,900 to 700 K, at no pressure. r²SCAN relaxed the cells to zero pressure, though a cube keeps a shear stress of about 1 GPa, and aged them: it put a vacancy (neutral, and +2) or a proton at each O, or a hydride beside each metal atom, relaxed, undid that and relaxed again, and kept any form that was over 0.04 eV lower with no O–O or metal–metal bond. A wider search can still find lower ones. A sputtered or ALD film isn't made so, and its structure may differ.", "known_errors": "At three sites in r²SCAN with a whole hole, a 3×3×3 mesh in place of the four k-points changed the cross-section by 1% on average, and moved the edge and peaks by at most 0.1 eV, though a faint peak can come or go. No larger cell was tried, and no second code has repeated a spectrum.", "lab_check": "Six measured peaks of crystalline β-Ga₂O₃, In₂O₃ and Mg(OH)₂ were compared with our nearest ones. On the scale that we had fixed beforehand, from the highest peaks of ZnO and MgO, r²SCAN's with a whole hole were 1.0 eV off on average, or 30% of the peaks' spacing, which misses our bar of 15%. That matched different peaks of MgO, so after seeing the spectra we set the scale here on ZnO alone. On it the miss is 0.5 eV (15%) with a whole hole in either functional, which is no fresh test. Half a hole does as well on the oxides, but gives no separate first peak in the hydroxide. The heights weren't checked, and we found no measured spectrum of a film like these or of a defect.", "series": "O K edges: perfect cells of amorphous In–Ga–Zn oxide (In:Ga:Zn = 1:3:6)", "cell": {"name": "cell 7", "atoms": "In7 Ga21 Zn42 O84", "side_Å": 12.59, "film's_density_g/cm³": 5.44}, "atoms": [{"O": "atom 112", "neighbours_(and_how_many_O_each_metal_has)": "Zn at 1.92 Å (4 O), Ga at 1.94 Å (5 O), Zn at 1.96 Å (4 O), Zn at 2.09 Å (4 O)", "initial-state_shift_in_r²SCAN_eV": -0.5, "cross-section_in_Mb_at_every_0.5_eV_from_528_eV": {"r²SCAN, whole hole": "0.00 0.00 0.00 0.00 0.00 0.01 0.04 0.11 0.22 0.35 0.56 0.79 0.86 0.85 0.91 0.85 0.65 0.59 0.67 0.68 0.66 0.66 0.70 0.84 0.87 0.76 0.62 0.53 0.45 0.44 0.49 0.54 0.54 0.54 0.51 0.43 0.37 0.35 0.37 0.39 0.39"}, "peaks_in_eV_(and_Mb)": {"r²SCAN, whole hole": "535.1 (0.91), 537.3 (0.68), 539.8 (0.88), 543.8 (0.54)", "r²SCAN, half a hole": "535.0 (0.96), 537.6 (0.80), 540.4 (0.95), 544.4 (0.67)", "LAK, whole hole": "535.1 (0.91), 537.1 (0.65), 539.8 (0.84), 543.7 (0.53)"}, "edge_eV": {"r²SCAN, whole hole": 532.14, "r²SCAN, half a hole": 532.07, "LAK, whole hole": 532.01}, "mean_energy_eV": {"r²SCAN, whole hole": 539.15, "r²SCAN, half a hole": 539.44, "LAK, whole hole": 539.11}}, {"O": "atom 127", "neighbours_(and_how_many_O_each_metal_has)": "Ga at 1.83 Å (4 O), Ga at 1.84 Å (4 O), Zn at 1.99 Å (4 O)", "initial-state_shift_in_r²SCAN_eV": -0.09, "cross-section_in_Mb_at_every_0.5_eV_from_528_eV": {"r²SCAN, whole hole": "0.00 0.00 0.00 0.00 0.00 0.00 0.01 0.03 0.11 0.23 0.34 0.51 0.77 1.03 1.29 1.17 0.95 0.88 0.75 0.71 0.83 0.93 0.79 0.65 0.58 0.53 0.46 0.41 0.40 0.38 0.38 0.37 0.35 0.35 0.38 0.38 0.39 0.40 0.41 0.39 0.39"}, "peaks_in_eV_(and_Mb)": {"r²SCAN, whole hole": "535.1 (1.30), 538.4 (0.93)", "r²SCAN, half a hole": "535.1 (1.11), 536.3 (1.11), 538.4 (1.08)", "LAK, whole hole": "535.1 (1.28), 538.4 (0.87)"}, "edge_eV": {"r²SCAN, whole hole": 532.59, "r²SCAN, half a hole": 532.98, "LAK, whole hole": 532.54}, "mean_energy_eV": {"r²SCAN, whole hole": 538.89, "r²SCAN, half a hole": 539.32, "LAK, whole hole": 538.84}}, {"O": "atom 149", "neighbours_(and_how_many_O_each_metal_has)": "Zn at 1.89 Å (4 O), Zn at 1.89 Å (4 O), In at 2.02 Å (5 O)", "initial-state_shift_in_r²SCAN_eV": -0.66, "cross-section_in_Mb_at_every_0.5_eV_from_528_eV": {"r²SCAN, whole hole": "0.00 0.00 0.00 0.00 0.00 0.02 0.07 0.19 0.40 0.57 0.60 0.63 0.65 0.65 0.71 0.85 1.01 1.09 1.07 0.93 0.65 0.46 0.43 0.48 0.53 0.52 0.51 0.49 0.46 0.45 0.45 0.40 0.34 0.29 0.26 0.27 0.28 0.32 0.35 0.36 0.39"}, "peaks_in_eV_(and_Mb)": {"r²SCAN, whole hole": "536.6 (1.09), 540.1 (0.53)", "r²SCAN, half a hole": "537.0 (1.39), 540.1 (0.68)", "LAK, whole hole": "536.6 (1.05), 540.0 (0.51)"}, "edge_eV": {"r²SCAN, whole hole": 531.66, "r²SCAN, half a hole": 531.53, "LAK, whole hole": 531.55}, "mean_energy_eV": {"r²SCAN, whole hole": 538.51, "r²SCAN, half a hole": 538.79, "LAK, whole hole": 538.42}}, {"O": "atom 146", "neighbours_(and_how_many_O_each_metal_has)": "Ga at 1.83 Å (4 O), Zn at 1.93 Å (4 O), Zn at 1.93 Å (4 O)", "initial-state_shift_in_r²SCAN_eV": -0.1, "cross-section_in_Mb_at_every_0.5_eV_from_528_eV": {"r²SCAN, whole hole": "0.00 0.00 0.00 0.00 0.00 0.00 0.02 0.07 0.18 0.37 0.58 0.77 0.93 0.89 0.80 0.80 0.85 0.96 1.09 1.13 0.96 0.69 0.53 0.46 0.47 0.47 0.44 0.41 0.41 0.41 0.42 0.43 0.42 0.41 0.38 0.36 0.34 0.32 0.34 0.36 0.35"}, "peaks_in_eV_(and_Mb)": {"r²SCAN, whole hole": "534.1 (0.94), 537.3 (1.14)", "r²SCAN, half a hole": "534.1 (0.78), 537.4 (1.36)", "LAK, whole hole": "534.0 (0.87), 537.1 (1.10)"}, "edge_eV": {"r²SCAN, whole hole": 532.2, "r²SCAN, half a hole": 532.04, "LAK, whole hole": 532.09}, "mean_energy_eV": {"r²SCAN, whole hole": 538.67, "r²SCAN, half a hole": 539.02, "LAK, whole hole": 538.63}}, {"O": "atom 106", "neighbours_(and_how_many_O_each_metal_has)": "Ga at 1.83 Å (4 O), Zn at 2.03 Å (4 O), In at 2.10 Å (6 O)", "initial-state_shift_in_r²SCAN_eV": -0.32, "cross-section_in_Mb_at_every_0.5_eV_from_528_eV": {"r²SCAN, whole hole": "0.00 0.00 0.00 0.00 0.00 0.01 0.04 0.11 0.21 0.38 0.58 0.80 1.07 1.18 1.04 0.82 0.76 0.83 0.89 0.99 0.99 0.83 0.63 0.50 0.43 0.41 0.37 0.32 0.27 0.26 0.27 0.29 0.32 0.33 0.36 0.37 0.36 0.35 0.33 0.34 0.37"}, "peaks_in_eV_(and_Mb)": {"r²SCAN, whole hole": "534.4 (1.18), 537.8 (1.02), 545.4 (0.37)", "r²SCAN, half a hole": "534.6 (1.12), 537.8 (1.33), 545.2 (0.42)", "LAK, whole hole": "534.5 (1.19), 537.7 (0.97), 545.5 (0.37)"}, "edge_eV": {"r²SCAN, whole hole": 532.13, "r²SCAN, half a hole": 532.14, "LAK, whole hole": 532.13}, "mean_energy_eV": {"r²SCAN, whole hole": 538.32, "r²SCAN, half a hole": 538.64, "LAK, whole hole": 538.3}}, {"O": "atom 71", "neighbours_(and_how_many_O_each_metal_has)": "Ga at 1.80 Å (4 O), Zn at 1.94 Å (4 O), Zn at 1.99 Å (4 O)", "initial-state_shift_in_r²SCAN_eV": -0.44, "cross-section_in_Mb_at_every_0.5_eV_from_528_eV": {"r²SCAN, whole hole": "0.00 0.00 0.00 0.00 0.00 0.01 0.04 0.10 0.21 0.35 0.52 0.68 0.75 0.76 0.83 0.93 0.97 1.00 1.08 1.11 1.00 0.83 0.68 0.52 0.42 0.40 0.40 0.36 0.33 0.33 0.35 0.37 0.39 0.40 0.40 0.40 0.41 0.41 0.37 0.34 0.32"}, "peaks_in_eV_(and_Mb)": {"r²SCAN, whole hole": "537.4 (1.11), 546.2 (0.42)", "r²SCAN, half a hole": "537.6 (1.32), 544.3 (0.50)", "LAK, whole hole": "537.2 (1.10), 546.1 (0.42)"}, "edge_eV": {"r²SCAN, whole hole": 532.16, "r²SCAN, half a hole": 532.02, "LAK, whole hole": 532.08}, "mean_energy_eV": {"r²SCAN, whole hole": 538.71, "r²SCAN, half a hole": 539.06, "LAK, whole hole": 538.66}}, {"O": "atom 134", "neighbours_(and_how_many_O_each_metal_has)": "Ga at 1.82 Å (4 O), Zn at 1.98 Å (4 O), In at 2.06 Å (4 O)", "initial-state_shift_in_r²SCAN_eV": 0.15, "cross-section_in_Mb_at_every_0.5_eV_from_528_eV": {"r²SCAN, whole hole": "0.00 0.00 0.00 0.00 0.00 0.01 0.04 0.13 0.24 0.42 0.59 0.76 0.88 0.85 0.86 1.08 1.21 1.02 0.79 0.68 0.68 0.68 0.57 0.51 0.50 0.44 0.43 0.42 0.38 0.37 0.34 0.30 0.32 0.33 0.30 0.28 0.30 0.32 0.36 0.41 0.45"}, "peaks_in_eV_(and_Mb)": {"r²SCAN, whole hole": "534.1 (0.88), 535.9 (1.21)", "r²SCAN, half a hole": "536.0 (1.26)", "LAK, whole hole": "534.0 (0.90), 535.8 (1.14), 538.3 (0.69)"}, "edge_eV": {"r²SCAN, whole hole": 532.02, "r²SCAN, half a hole": 531.83, "LAK, whole hole": 531.98}, "mean_energy_eV": {"r²SCAN, whole hole": 538.44, "r²SCAN, half a hole": 538.75, "LAK, whole hole": 538.37}}, {"O": "atom 97", "neighbours_(and_how_many_O_each_metal_has)": "Zn at 1.95 Å (4 O), In at 2.11 Å (6 O), In at 2.13 Å (5 O)", "initial-state_shift_in_r²SCAN_eV": -0.92, "cross-section_in_Mb_at_every_0.5_eV_from_528_eV": {"r²SCAN, whole hole": "0.00 0.00 0.00 0.01 0.04 0.10 0.23 0.44 0.64 0.75 0.71 0.61 0.58 0.63 0.65 0.65 0.71 0.81 0.88 0.91 0.89 0.79 0.67 0.59 0.50 0.40 0.35 0.33 0.32 0.33 0.37 0.39 0.39 0.39 0.39 0.36 0.31 0.29 0.30 0.32 0.34"}, "peaks_in_eV_(and_Mb)": {"r²SCAN, whole hole": "532.6 (0.75), 537.6 (0.91), 544.9 (0.40)", "r²SCAN, half a hole": "532.6 (0.75), 538.1 (1.08), 544.4 (0.48)", "LAK, whole hole": "532.6 (0.70), 537.7 (0.85), 543.5 (0.40)"}, "edge_eV": {"r²SCAN, whole hole": 531.07, "r²SCAN, half a hole": 530.78, "LAK, whole hole": 531.02}, "mean_energy_eV": {"r²SCAN, whole hole": 538.2, "r²SCAN, half a hole": 538.35, "LAK, whole hole": 538.19}}], "mean_spectrum_of_those_atoms": {"cross-section_in_Mb_at_every_0.5_eV_from_528_eV": {"r²SCAN, whole hole": "0.00 0.00 0.00 0.00 0.01 0.02 0.06 0.15 0.28 0.43 0.56 0.69 0.81 0.86 0.89 0.89 0.89 0.90 0.90 0.89 0.83 0.73 0.62 0.57 0.54 0.49 0.45 0.41 0.38 0.37 0.38 0.39 0.38 0.38 0.37 0.36 0.34 0.34 0.35 0.36 0.37", "r²SCAN, half a hole": "0.00 0.00 0.00 0.00 0.02 0.04 0.10 0.19 0.30 0.40 0.50 0.61 0.70 0.78 0.85 0.89 0.93 1.01 1.09 1.10 1.06 0.96 0.85 0.77 0.71 0.65 0.59 0.53 0.49 0.49 0.48 0.47 0.47 0.46 0.44 0.41 0.40 0.40 0.41 0.41 0.42", "LAK, whole hole": "0.00 0.00 0.00 0.00 0.01 0.02 0.07 0.17 0.30 0.44 0.57 0.70 0.80 0.85 0.89 0.88 0.86 0.87 0.87 0.85 0.78 0.69 0.59 0.55 0.52 0.47 0.43 0.39 0.37 0.37 0.38 0.38 0.37 0.37 0.36 0.35 0.34 0.34 0.35 0.36 0.37"}, "peaks_in_eV_(and_Mb)": {"r²SCAN, whole hole": "537.1 (0.90)", "r²SCAN, half a hole": "537.3 (1.11)", "LAK, whole hole": "535.1 (0.89)"}, "edge_eV": {"r²SCAN, whole hole": 531.91, "r²SCAN, half a hole": 531.77, "LAK, whole hole": 531.83}, "mean_energy_eV": {"r²SCAN, whole hole": 538.62, "r²SCAN, half a hole": 538.93, "LAK, whole hole": 538.57}}, "run_times": ["r²SCAN ground state, with core levels and field gradients, in VASP (154 atoms): 504 s on 16 vCPUs (AMD EPYC).", "r²SCAN single point with a core hole, and its absorption at that density, in VASP, 8 runs (154 atoms): 1,568 to 2,700 s each on 16 vCPUs (AMD EPYC, Intel Xeon).", "r²SCAN single point with half a core hole, and its absorption at that density, in VASP, 8 runs (154 atoms): 1,117 to 2,760 s each on 16 vCPUs (AMD EPYC, Intel Xeon).", "LAK single point with a core hole, and its absorption at that density, in VASP, 8 runs (154 atoms): 1,216 to 2,636 s each on 16 vCPUs (AMD EPYC, Intel Xeon).", "LAK ground state, with core levels and field gradients, in VASP (154 atoms): 756 s on 16 vCPUs (AMD EPYC)."]}